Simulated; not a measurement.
{"formula": "AgAl7", "space_group": "P-1", "property": "Bader charges", "method": {"name": "r²SCAN, with Bader's analysis of the density", "program": "our DFT code", "known_error": "In our tests on over 100 crystals, our DFT code's and VASP's mean charges of an element differed by 0.01 e in the median, and by about 0.3 e at most, in perchlorates, where our DFT code's match a calculation with all the electrons."}, "notes": ["Sites are numbered by element in the order of the structure's list, and are given only where an element's atoms differ by 0.05 e or more.", "A Bader charge is not an oxidation state: in a salt it's usually smaller, and in an alloy it also counts how the atoms share the space.", "Our own script averages the atoms' charges, and gives any maximum of the density on a bond between two like atoms of a non-metal or metalloid to those atoms.", "Electrons between the atoms, as in an electride, count as an atom's unless the density has a maximum there."], "caution": "The crystal's structure or ground state is in some doubt; see the notes after the results.", "structure": {"cell": {"a": 4.922, "b": 4.938, "c": 5.643, "alpha": 89.95, "beta": 106.48, "gamma": 99.65}, "sites": [["Ag", "1a", 0, 0, 0], ["Al", "1b", 0, 0, 0.5], ["Al", "2i", 0.0013, 0.5012, 0.7468], ["Al", "2i", 0.4999, 0.7487, 0.1261], ["Al", "2i", 0.4989, 0.2532, 0.3754]], "relaxed_in": "r²SCAN", "starting_structure": "a calculated one from the Alexandria database"}, "values": {"mean_charges_e": {"Ag": -1.12, "Al": 0.16}, "charges_of_unlike_sites_e": {"Al1": 0.16, "Al2": 0.16, "Al3": 0.2, "Al4": 0.12}, "mean_basin_volumes_Å3": {"Ag": 21.6, "Al": 15.4}}, "ground_state": {"method": "r²SCAN", "program": "our DFT code", "energy_above_hull_meV_per_atom": 40, "magnetic_order": "none"}, "notes_on_the_results": {"notes": ["The remaining notes are on the crystal's structure and ground state.", "Another structure of this formula, one from Alexandria in space group R-3m, lies 32 meV per atom below the crystal."]}, "run_times": {"this_property": ["Our DFT code, r²SCAN single point with Bader charges (8 atoms, 700 k-points): 5 s on 16 vCPUs (AMD EPYC)."]}}